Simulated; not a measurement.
{"material": "amorphous Al₀.₇Zr₀.₃O₁.₆₅ on 4H-SiC", "family": "amorphous insulators on GaN and silicon carbide", "design": {"channel": "4H-SiC", "host": "Al", "guest": "Zr", "share": 0.3, "nitrogen": 0}, "what": "one periodic stack of amorphous Al₀.₇Zr₀.₃O₁.₆₅ and 4H-SiC(0001), with two interfaces", "formula": "Al28Zr12C120H24O78Si120", "method": "Quenched from the melt with the learned potential PET-MAD, and partly relaxed in r²SCAN with the channel's inner planes held. The barriers use this stack's line-up, HSE06 edges for the channel, and dielectric-dependent PBE0 edges for the vibrating glass. The channel is two mirrored halves, whose backs are capped with hydrogen and face each other across a gap.", "check_against_measurements": {"summary": "Barriers for holes were compared with 18 photoemission values from three groups, mostly of simple oxides on GaN. A change of insulator within one group's values was 0.63 eV off, against 1.03 eV for predicting no change, but among the metal oxides alone it was hardly better than predicting no change. Barriers for electrons failed the same check (1.6 eV off, no better than no change), and oxynitrides, the interface's own dipole and the other properties are unchecked.", "properties": {"barrier for holes": {"bar": "missed, with an error in a change of 0.63 eV, where 0.5 was allowed and predicting no change gives 1.03", "least_change_taken_as_resolved": "0.65 eV"}}, "failed": {"barrier for electrons": "an error in a change of 1.63 eV, against a bar of 0.50 and 1.60 for predicting no change"}}, "known_limit": "Against 12 measured cases on GaN and SiC, ten of this method's conduction edges were within about 0.8 eV, as often high as low. MgO's was about 3 eV too low, and that of an oxide of Al and Ti 1.5 eV too high. So a change in the barrier for electrons between insulators was no better than predicting none.", "caveats": ["By our own rule, a cell is partly crystallised if its cations' strongest Bragg peak is over half a perfect crystal's. Glassy ones have 0.15 to 0.4 of it, and some lie between.", "The hybrid's gaps of these glasses can miss those of real films by about 2 eV either way. Silica's is 9.9 eV against a measured 8.9 (Afanas'ev and Stesmans, 2000), and MgO's barriers on GaN are 2.3 eV for holes and 0.1 for electrons, against a measured 1.2 and 2.8 (Supardan and colleagues, 2019)."], "against_photoemission": "This very pair wasn't compared. In the check's Al₂O₃ on 4H-SiC, the insulator's conduction edge over the channel's valence edge is 0.82 eV below one group's measured value, and the barrier for holes is 0.71 eV above one group's measured value. This design may miss by another amount.", "quench_ps": 13.8, "partly_crystallised": false, "strongest_bragg_peak_of_the_cations": 0.336, "barriers_ev": {"electrons": 1.089, "holes": 2.643}, "r2scan_gap_at_one_k_point_ev": 2.748, "largest_force_left_ev_angstrom": 0.039, "structure_from_learned_potential": {"lattice_angstrom": [[9.228, 5.328, 0.0], [-9.228, 5.328, 0.0], [0.0, 0.0, 45.199]], "sites_fractional": [["Si", 0.0006, 0.5015, 0.6066], ["Si", 0.1679, 0.8354, 0.6064], ["Si", 0.0008, 0.0067, 0.6061], ["Si", 0.169, 0.3408, 0.6065], ["Si", 0.3328, 0.6725, 0.6062], ["Si", 0.3273, 0.1626, 0.6069], ["Si", 0.4957, 0.5043, 0.6062], ["Si", 0.6687, 0.8371, 0.6053], ["Si", 0.5004, 0.0062, 0.6075], ["Si", 0.6664, 0.3324, 0.6079], ["Si", 0.8293, 0.6678, 0.607], ["Si", 0.8329, 0.1656, 0.6068], ["C", 0.165, 0.6679, 0.5922], ["C", 0.3334, 0.0005, 0.592], ["C", 0.1674, 0.1727, 0.5922], ["C", 0.3332, 0.5054, 0.5918], ["C", 0.5012, 0.8386, 0.5932], ["C", 0.4991, 0.335, 0.5946], ["C", 0.6651, 0.6683, 0.5923], ["C", 0.8328, 0.0018, 0.5915], ["C", 0.6676, 0.1693, 0.5928], ["C", 0.8322, 0.5013, 0.5938], ["C", 0.9988, 0.835, 0.5937], ["C", 0.9987, 0.3341, 0.593], ["Si", 0.1663, 0.6668, 0.5506], ["Si", 0.3335, 0.9999, 0.5507], ["Si", 0.1669, 0.1679, 0.5508], ["Si", 0.3332, 0.5008, 0.5504], ["Si", 0.5001, 0.8346, 0.5509], ["Si", 0.4998, 0.3334, 0.5515], ["Si", 0.6664, 0.6669, 0.5505], ["Si", 0.8332, 0.0005, 0.5503], ["Si", 0.6667, 0.1671, 0.551], ["Si", 0.833, 0.5, 0.5512], ["Si", 0.9997, 0.8335, 0.5512], ["Si", 0.9996, 0.3331, 0.5509], ["C", 0.1667, 0.5, 0.5368], ["C", 0.3333, 0.8333, 0.5368], ["C", 0.1667, 1.0, 0.5368], ["C", 0.3333, 0.3333, 0.5368], ["C", 0.5, 0.6667, 0.5368], ["C", 0.5, 0.1667, 0.5368], ["C", 0.6667, 0.5, 0.5368], ["C", 0.8333, 0.8333, 0.5368], ["C", 0.6667, 1.0, 0.5368], ["C", 0.8333, 0.3333, 0.5368], ["C", 0.0, 0.6667, 0.5368], ["C", 0.0, 0.1667, 0.5368], ["Si", 0.1667, 0.5, 0.4949], ["Si", 0.3333, 0.8333, 0.4949], ["Si", 0.1667, 1.0, 0.4949], ["Si", 0.3333, 0.3333, 0.4949], ["Si", 0.5, 0.6667, 0.4949], ["Si", 0.5, 0.1667, 0.4949], ["Si", 0.6667, 0.5, 0.4949], ["Si", 0.8333, 0.8333, 0.4949], ["Si", 0.6667, 1.0, 0.4949], ["Si", 0.8333, 0.3333, 0.4949], ["Si", 0.0, 0.6667, 0.4949], ["Si", 0.0, 0.1667, 0.4949], ["C", 0.1667, 0.6667, 0.4809], ["C", 0.3333, 0.0, 0.4809], ["C", 0.1667, 0.1667, 0.4809], ["C", 0.3333, 0.5, 0.4809], ["C", 0.5, 0.8333, 0.4809], ["C", 0.5, 0.3333, 0.4809], ["C", 0.6667, 0.6667, 0.4809], ["C", 0.8333, 0.0, 0.4809], ["C", 0.6667, 0.1667, 0.4809], ["C", 0.8333, 0.5, 0.4809], ["C", 0.0, 0.8333, 0.4809], ["C", 0.0, 0.3333, 0.4809], ["Si", 0.1667, 0.6667, 0.4392], ["Si", 0.3333, 0.0, 0.4392], ["Si", 0.1667, 0.1667, 0.4392], ["Si", 0.3333, 0.5, 0.4392], ["Si", 0.5, 0.8333, 0.4392], ["Si", 0.5, 0.3333, 0.4392], ["Si", 0.6667, 0.6667, 0.4392], ["Si", 0.8333, 0.0, 0.4392], ["Si", 0.6667, 0.1667, 0.4392], ["Si", 0.8333, 0.5, 0.4392], ["Si", 0.0, 0.8333, 0.4392], ["Si", 0.0, 0.3333, 0.4392], ["C", 1.0, 0.5, 0.4254], ["C", 0.1667, 0.8333, 0.4254], ["C", 0.0, 0.0, 0.4254], ["C", 0.1667, 0.3333, 0.4254], ["C", 0.3333, 0.6667, 0.4254], ["C", 0.3333, 0.1667, 0.4254], ["C", 0.5, 0.5, 0.4254], ["C", 0.6667, 0.8333, 0.4254], ["C", 0.5, 1.0, 0.4254], ["C", 0.6667, 0.3333, 0.4254], ["C", 0.8333, 0.6667, 0.4254], ["C", 0.8333, 0.1667, 0.4254], ["Si", 1.0, 0.5, 0.3835], ["Si", 0.1667, 0.8333, 0.3835], ["Si", 0.0, 0.0, 0.3835], ["Si", 0.1667, 0.3333, 0.3835], ["Si", 0.3333, 0.6667, 0.3835], ["Si", 0.3333, 0.1667, 0.3835], ["Si", 0.5, 0.5, 0.3835], ["Si", 0.6667, 0.8333, 0.3835], ["Si", 0.5, 1.0, 0.3835], ["Si", 0.6667, 0.3333, 0.3835], ["Si", 0.8333, 0.6667, 0.3835], ["Si", 0.8333, 0.1667, 0.3835], ["C", 0.1667, 0.6667, 0.3695], ["C", 0.3333, 0.0, 0.3695], ["C", 0.1667, 0.1667, 0.3695], ["C", 0.3333, 0.5, 0.3695], ["C", 0.5, 0.8333, 0.3695], ["C", 0.5, 0.3333, 0.3695], ["C", 0.6667, 0.6667, 0.3695], ["C", 0.8333, 0.0, 0.3695], ["C", 0.6667, 0.1667, 0.3695], ["C", 0.8333, 0.5, 0.3695], ["C", 0.0, 0.8333, 0.3695], ["C", 0.0, 0.3333, 0.3695], ["H", 0.1667, 0.6667, 0.3459], ["H", 0.3333, 0.0, 0.3459], ["H", 0.1667, 0.1667, 0.3459], ["H", 0.3333, 0.5, 0.3459], ["H", 0.5, 0.8333, 0.3459], ["H", 0.5, 0.3333, 0.3459], ["H", 0.6667, 0.6667, 0.3459], ["H", 0.8333, 0.0, 0.3459], ["H", 0.6667, 0.1667, 0.3459], ["H", 0.8333, 0.5, 0.3459], ["H", 0.0, 0.8333, 0.3459], ["H", 0.0, 0.3333, 0.3459], ["Si", 0.003, 0.4998, 0.0006], ["Si", 0.1662, 0.8347, 0.9995], ["Si", 0.0018, 0.0095, 0.9981], ["Si", 0.1703, 0.3354, 0.0014], ["Si", 0.3356, 0.6695, 0.9999], ["Si", 0.3366, 0.172, 0.9999], ["Si", 0.5033, 0.5022, 0.0002], ["Si", 0.6687, 0.8374, 0.0004], ["Si", 0.5005, 0.0004, 1.0], ["Si", 0.668, 0.3346, 0.0], ["Si", 0.8374, 0.67, 0.9994], ["Si", 0.8313, 0.1668, 0.0008], ["C", 0.1674, 0.6679, 0.0138], ["C", 0.3341, 0.0024, 0.0128], ["C", 0.17, 0.1694, 0.014], ["C", 0.3367, 0.5029, 0.014], ["C", 0.5008, 0.8352, 0.014], ["C", 0.5033, 0.3363, 0.0142], ["C", 0.6695, 0.669, 0.0131], ["C", 0.8346, 0.0029, 0.0142], ["C", 0.6657, 0.168, 0.0142], ["C", 0.8358, 0.5015, 0.0133], ["C", 0.0008, 0.8389, 0.0126], ["C", 0.0013, 0.3331, 0.0139], ["Si", 0.1667, 0.6669, 0.0556], ["Si", 0.3334, 0.0004, 0.0553], ["Si", 0.1671, 0.1667, 0.0557], ["Si", 0.3341, 0.5006, 0.0558], ["Si", 0.5, 0.8338, 0.0557], ["Si", 0.5006, 0.3337, 0.0558], ["Si", 0.6673, 0.6671, 0.0554], ["Si", 0.8338, 0.0005, 0.0557], ["Si", 0.6662, 0.1667, 0.0559], ["Si", 0.8338, 0.5003, 0.0556], ["Si", 0.9999, 0.8346, 0.055], ["Si", 0.0002, 0.3332, 0.0559], ["C", 0.1667, 0.5, 0.0695], ["C", 0.3333, 0.8333, 0.0695], ["C", 0.1667, 1.0, 0.0695], ["C", 0.3333, 0.3333, 0.0695], ["C", 0.5, 0.6667, 0.0695], ["C", 0.5, 0.1667, 0.0695], ["C", 0.6667, 0.5, 0.0695], ["C", 0.8333, 0.8333, 0.0695], ["C", 0.6667, 1.0, 0.0695], ["C", 0.8333, 0.3333, 0.0695], ["C", 0.0, 0.6667, 0.0695], ["C", 0.0, 0.1667, 0.0695], ["Si", 0.1667, 0.5, 0.1114], ["Si", 0.3333, 0.8333, 0.1114], ["Si", 0.1667, 1.0, 0.1114], ["Si", 0.3333, 0.3333, 0.1114], ["Si", 0.5, 0.6667, 0.1114], ["Si", 0.5, 0.1667, 0.1114], ["Si", 0.6667, 0.5, 0.1114], ["Si", 0.8333, 0.8333, 0.1114], ["Si", 0.6667, 1.0, 0.1114], ["Si", 0.8333, 0.3333, 0.1114], ["Si", 0.0, 0.6667, 0.1114], ["Si", 0.0, 0.1667, 0.1114], ["C", 0.1667, 0.6667, 0.1254], ["C", 0.3333, 0.0, 0.1254], ["C", 0.1667, 0.1667, 0.1254], ["C", 0.3333, 0.5, 0.1254], ["C", 0.5, 0.8333, 0.1254], ["C", 0.5, 0.3333, 0.1254], ["C", 0.6667, 0.6667, 0.1254], ["C", 0.8333, 0.0, 0.1254], ["C", 0.6667, 0.1667, 0.1254], ["C", 0.8333, 0.5, 0.1254], ["C", 0.0, 0.8333, 0.1254], ["C", 0.0, 0.3333, 0.1254], ["Si", 0.1667, 0.6667, 0.1671], ["Si", 0.3333, 0.0, 0.1671], ["Si", 0.1667, 0.1667, 0.1671], ["Si", 0.3333, 0.5, 0.1671], ["Si", 0.5, 0.8333, 0.1671], ["Si", 0.5, 0.3333, 0.1671], ["Si", 0.6667, 0.6667, 0.1671], ["Si", 0.8333, 0.0, 0.1671], ["Si", 0.6667, 0.1667, 0.1671], ["Si", 0.8333, 0.5, 0.1671], ["Si", 0.0, 0.8333, 0.1671], ["Si", 0.0, 0.3333, 0.1671], ["C", 1.0, 0.5, 0.1809], ["C", 0.1667, 0.8333, 0.1809], ["C", 0.0, 0.0, 0.1809], ["C", 0.1667, 0.3333, 0.1809], ["C", 0.3333, 0.6667, 0.1809], ["C", 0.3333, 0.1667, 0.1809], ["C", 0.5, 0.5, 0.1809], ["C", 0.6667, 0.8333, 0.1809], ["C", 0.5, 1.0, 0.1809], ["C", 0.6667, 0.3333, 0.1809], ["C", 0.8333, 0.6667, 0.1809], ["C", 0.8333, 0.1667, 0.1809], ["Si", 1.0, 0.5, 0.2228], ["Si", 0.1667, 0.8333, 0.2228], ["Si", 0.0, 0.0, 0.2228], ["Si", 0.1667, 0.3333, 0.2228], ["Si", 0.3333, 0.6667, 0.2228], ["Si", 0.3333, 0.1667, 0.2228], ["Si", 0.5, 0.5, 0.2228], ["Si", 0.6667, 0.8333, 0.2228], ["Si", 0.5, 1.0, 0.2228], ["Si", 0.6667, 0.3333, 0.2228], ["Si", 0.8333, 0.6667, 0.2228], ["Si", 0.8333, 0.1667, 0.2228], ["C", 0.1667, 0.6667, 0.2368], ["C", 0.3333, 0.0, 0.2368], ["C", 0.1667, 0.1667, 0.2368], ["C", 0.3333, 0.5, 0.2368], ["C", 0.5, 0.8333, 0.2368], ["C", 0.5, 0.3333, 0.2368], ["C", 0.6667, 0.6667, 0.2368], ["C", 0.8333, 0.0, 0.2368], ["C", 0.6667, 0.1667, 0.2368], ["C", 0.8333, 0.5, 0.2368], ["C", 0.0, 0.8333, 0.2368], ["C", 0.0, 0.3333, 0.2368], ["H", 0.1667, 0.6667, 0.2605], ["H", 0.3333, 0.0, 0.2605], ["H", 0.1667, 0.1667, 0.2605], ["H", 0.3333, 0.5, 0.2605], ["H", 0.5, 0.8333, 0.2605], ["H", 0.5, 0.3333, 0.2605], ["H", 0.6667, 0.6667, 0.2605], ["H", 0.8333, 0.0, 0.2605], ["H", 0.6667, 0.1667, 0.2605], ["H", 0.8333, 0.5, 0.2605], ["H", 0.0, 0.8333, 0.2605], ["H", 0.0, 0.3333, 0.2605], ["Al", 0.3671, 0.6829, 0.9252], ["Zr", 0.0245, 0.197, 0.7837], ["O", 0.6685, 0.849, 0.9646], ["Al", 0.5803, 0.1668, 0.672], ["O", 0.2335, 0.9409, 0.7573], ["O", 0.0242, 0.8138, 0.9025], ["O", 0.6597, 0.075, 0.6919], ["O", 0.9918, 0.3081, 0.9239], ["Zr", 0.0919, 0.8291, 0.7204], ["Zr", 0.1425, 0.7896, 0.7905], ["O", 0.1276, 0.9936, 0.6899], ["O", 0.3326, 0.7669, 0.7983], ["O", 0.8556, 0.991, 0.8003], ["O", 0.0734, 0.2435, 0.6918], ["O", 0.0589, 0.5569, 0.7958], ["O", 0.0062, 0.6611, 0.6892], ["Al", 0.3728, 0.4071, 0.8311], ["O", 0.8301, 0.1524, 0.6432], ["O", 0.5919, 0.9715, 0.7787], ["O", 0.5283, 0.6964, 0.6863], ["Al", 0.9024, 0.5063, 0.7727], ["O", 0.4505, 0.5773, 0.8469], ["O", 0.3126, 0.2403, 0.853], ["Zr", 0.034, 0.6863, 0.9321], ["Zr", 0.6768, 0.9821, 0.9329], ["O", 0.5979, 0.6995, 0.7961], ["O", 0.1788, 0.6307, 0.9183], ["O", 0.7628, 0.7987, 0.8482], ["O", 0.4951, 0.39, 0.8068], ["O", 0.3189, 0.4989, 0.922], ["Al", 0.9058, 0.8896, 0.8221], ["O", 0.2717, 0.8577, 0.6932], ["Al", 0.6103, 0.5457, 0.7839], ["O", 0.3083, 0.1355, 0.6417], ["Zr", 0.8071, 0.2285, 0.7224], ["Al", 0.0577, 0.3841, 0.6685], ["O", 0.6702, 0.3327, 0.963], ["O", 0.4259, 0.1546, 0.69], ["O", 0.2654, 0.2227, 0.7359], ["O", 0.6591, 0.805, 0.7379], ["O", 0.9591, 0.8869, 0.7378], ["Al", 0.2013, 0.3325, 0.7205], ["O", 0.8148, 0.335, 0.7574], ["O", 0.0047, 0.4865, 0.9636], ["O", 0.3568, 0.0729, 0.9005], ["O", 0.1802, 0.3416, 0.9646], ["Zr", 0.4951, 0.3357, 0.7174], ["O", 0.5029, 0.0036, 0.9631], ["Al", 0.7241, 0.9936, 0.6659], ["O", 0.1318, 0.3799, 0.7523], ["Zr", 0.6785, 0.5255, 0.9319], ["O", 0.9168, 0.3702, 0.6916], ["O", 0.1801, 0.3717, 0.6423], ["O", 0.7991, 0.6511, 0.6435], ["O", 0.1565, 0.824, 0.9637], ["Zr", 0.4831, 0.146, 0.9342], ["O", 0.8689, 0.0161, 0.9115], ["O", 0.899, 0.2366, 0.8071], ["Al", 0.3596, 0.5574, 0.6679], ["Zr", 0.884, 0.8628, 0.8871], ["Al", 0.3228, 0.2121, 0.8914], ["O", 0.8189, 0.1696, 0.9646], ["O", 0.2265, 0.3921, 0.8083], ["Zr", 0.2375, 0.5497, 0.7832], ["O", 0.6731, 0.3244, 0.6452], ["O", 0.3272, 0.6775, 0.6425], ["O", 0.6783, 0.8369, 0.6424], ["O", 0.005, 0.0398, 0.963], ["O", 0.1958, 0.2134, 0.916], ["O", 0.7409, 0.4874, 0.7884], ["O", 0.5103, 0.0235, 0.6438], ["O", 0.8883, 0.1118, 0.7453], ["O", 0.9775, 0.7901, 0.8075], ["O", 0.5108, 0.8367, 0.9115], ["Al", 0.4612, 0.9568, 0.8108], ["O", 0.2991, 0.9746, 0.8196], ["Al", 0.8351, 0.3221, 0.9383], ["O", 0.6004, 0.1558, 0.8125], ["O", 0.0413, 0.9884, 0.8502], ["Al", 0.2127, 0.0733, 0.8313], ["Al", 0.8354, 0.9368, 0.7297], ["O", 0.6641, 0.5449, 0.6911], ["Al", 0.5562, 0.8001, 0.7684], ["O", 0.0154, 0.6668, 0.7528], ["Al", 0.29, 0.1249, 0.7639], ["Al", 0.1851, 0.6994, 0.6698], ["Al", 0.5841, 0.7458, 0.835], ["Al", 0.595, 0.2958, 0.7929], ["O", 0.33, 0.6635, 0.9642], ["O", 0.5574, 0.5158, 0.7467], ["O", 0.8396, 0.6597, 0.9628], ["Al", 0.6494, 0.6626, 0.6632], ["O", 0.8408, 0.4847, 0.9203], ["O", 0.1802, 0.8331, 0.6426], ["O", 0.3982, 0.6513, 0.7514], ["O", 0.1809, 0.1244, 0.7951], ["O", 0.3721, 0.4466, 0.7031], ["Zr", 0.8186, 0.4961, 0.6762], ["Al", 0.34, 0.3591, 0.9408], ["Al", 0.026, 0.0676, 0.6774], ["O", 0.2007, 0.5458, 0.6861], ["O", 0.3513, 0.1942, 0.9635], ["Al", 0.0242, 0.1578, 0.933], ["O", 0.0041, 0.5011, 0.6434], ["O", 0.7215, 0.6864, 0.9065], ["Al", 0.1437, 0.4636, 0.9388], ["O", 0.5045, 0.492, 0.9634], ["O", 0.5881, 0.9177, 0.8325], ["O", 0.4894, 0.5292, 0.6426], ["O", 0.4846, 0.2277, 0.7603], ["O", 0.8421, 0.9707, 0.6908], ["Al", 0.2755, 0.0021, 0.6696], ["O", 0.997, 0.0199, 0.641], ["Al", 0.5129, 0.6287, 0.7231], ["O", 0.4783, 0.3455, 0.9151], ["O", 0.6771, 0.1737, 0.9191], ["O", 0.676, 0.3212, 0.7046], ["Al", 0.7294, 0.0702, 0.8074]]}, "structure_after_r2scan": {"lattice_angstrom": [[9.228, 5.328, 0.0], [-9.228, 5.328, 0.0], [0.0, 0.0, 45.199]], "sites_fractional": [["Si", 0.0011, 0.4991, 0.6064], ["Si", 0.1675, 0.8321, 0.606], ["Si", 0.0, 0.0033, 0.6059], ["Si", 0.1687, 0.337, 0.6061], ["Si", 0.3327, 0.6692, 0.6059], ["Si", 0.3259, 0.159, 0.607], ["Si", 0.4953, 0.5003, 0.6058], ["Si", 0.6678, 0.833, 0.6052], ["Si", 0.4982, 0.0033, 0.6071], ["Si", 0.6661, 0.329, 0.6076], ["Si", 0.829, 0.6643, 0.6069], ["Si", 0.8315, 0.1615, 0.6064], ["C", 0.1652, 0.6653, 0.592], ["C", 0.3321, 0.9979, 0.5916], ["C", 0.1666, 0.1695, 0.5922], ["C", 0.3328, 0.5023, 0.5917], ["C", 0.5007, 0.8359, 0.5933], ["C", 0.4983, 0.3316, 0.5947], ["C", 0.6646, 0.665, 0.5922], ["C", 0.8321, 0.9982, 0.5914], ["C", 0.6667, 0.1661, 0.5926], ["C", 0.8323, 0.4985, 0.5938], ["C", 0.9983, 0.8322, 0.5938], ["C", 0.9981, 0.3311, 0.593], ["Si", 0.1664, 0.6663, 0.5505], ["Si", 0.3332, 0.9995, 0.5506], ["Si", 0.1667, 0.1674, 0.5507], ["Si", 0.3332, 0.5003, 0.5504], ["Si", 0.5001, 0.8342, 0.551], ["Si", 0.4996, 0.3327, 0.5515], ["Si", 0.6664, 0.6665, 0.5505], ["Si", 0.833, 0.9998, 0.5503], ["Si", 0.6665, 0.1665, 0.5509], ["Si", 0.8331, 0.4995, 0.5511], ["Si", 0.9996, 0.833, 0.5512], ["Si", 0.9995, 0.3326, 0.5509], ["C", 0.1667, 0.5, 0.5368], ["C", 0.3333, 0.8333, 0.5368], ["C", 0.1667, 1.0, 0.5368], ["C", 0.3333, 0.3333, 0.5368], ["C", 0.5, 0.6667, 0.5368], ["C", 0.5, 0.1667, 0.5368], ["C", 0.6667, 0.5, 0.5368], ["C", 0.8333, 0.8333, 0.5368], ["C", 0.6667, 1.0, 0.5368], ["C", 0.8333, 0.3333, 0.5368], ["C", 0.0, 0.6667, 0.5368], ["C", 0.0, 0.1667, 0.5368], ["Si", 0.1667, 0.5, 0.4949], ["Si", 0.3333, 0.8333, 0.4949], ["Si", 0.1667, 1.0, 0.4949], ["Si", 0.3333, 0.3333, 0.4949], ["Si", 0.5, 0.6667, 0.4949], ["Si", 0.5, 0.1667, 0.4949], ["Si", 0.6667, 0.5, 0.4949], ["Si", 0.8333, 0.8333, 0.4949], ["Si", 0.6667, 1.0, 0.4949], ["Si", 0.8333, 0.3333, 0.4949], ["Si", 0.0, 0.6667, 0.4949], ["Si", 0.0, 0.1667, 0.4949], ["C", 0.1667, 0.6667, 0.4809], ["C", 0.3333, 0.0, 0.4809], ["C", 0.1667, 0.1667, 0.4809], ["C", 0.3333, 0.5, 0.4809], ["C", 0.5, 0.8333, 0.4809], ["C", 0.5, 0.3333, 0.4809], ["C", 0.6667, 0.6667, 0.4809], ["C", 0.8333, 0.0, 0.4809], ["C", 0.6667, 0.1667, 0.4809], ["C", 0.8333, 0.5, 0.4809], ["C", 0.0, 0.8333, 0.4809], ["C", 0.0, 0.3333, 0.4809], ["Si", 0.1667, 0.6667, 0.4392], ["Si", 0.3333, 0.0, 0.4392], ["Si", 0.1667, 0.1667, 0.4392], ["Si", 0.3333, 0.5, 0.4392], ["Si", 0.5, 0.8333, 0.4392], ["Si", 0.5, 0.3333, 0.4392], ["Si", 0.6667, 0.6667, 0.4392], ["Si", 0.8333, 0.0, 0.4392], ["Si", 0.6667, 0.1667, 0.4392], ["Si", 0.8333, 0.5, 0.4392], ["Si", 0.0, 0.8333, 0.4392], ["Si", 0.0, 0.3333, 0.4392], ["C", 1.0, 0.5, 0.4254], ["C", 0.1667, 0.8333, 0.4254], ["C", 0.0, 0.0, 0.4254], ["C", 0.1667, 0.3333, 0.4254], ["C", 0.3333, 0.6667, 0.4254], ["C", 0.3333, 0.1667, 0.4254], ["C", 0.5, 0.5, 0.4254], ["C", 0.6667, 0.8333, 0.4254], ["C", 0.5, 1.0, 0.4254], ["C", 0.6667, 0.3333, 0.4254], ["C", 0.8333, 0.6667, 0.4254], ["C", 0.8333, 0.1667, 0.4254], ["Si", 1.0, 0.5, 0.3835], ["Si", 0.1667, 0.8333, 0.3835], ["Si", 0.0, 0.0, 0.3835], ["Si", 0.1667, 0.3333, 0.3835], ["Si", 0.3333, 0.6667, 0.3835], ["Si", 0.3333, 0.1667, 0.3835], ["Si", 0.5, 0.5, 0.3835], ["Si", 0.6667, 0.8333, 0.3835], ["Si", 0.5, 1.0, 0.3835], ["Si", 0.6667, 0.3333, 0.3835], ["Si", 0.8333, 0.6667, 0.3835], ["Si", 0.8333, 0.1667, 0.3835], ["C", 0.1667, 0.6667, 0.3695], ["C", 0.3333, 0.0, 0.3695], ["C", 0.1667, 0.1667, 0.3695], ["C", 0.3333, 0.5, 0.3695], ["C", 0.5, 0.8333, 0.3695], ["C", 0.5, 0.3333, 0.3695], ["C", 0.6667, 0.6667, 0.3695], ["C", 0.8333, 0.0, 0.3695], ["C", 0.6667, 0.1667, 0.3695], ["C", 0.8333, 0.5, 0.3695], ["C", 0.0, 0.8333, 0.3695], ["C", 0.0, 0.3333, 0.3695], ["H", 0.1667, 0.6667, 0.3459], ["H", 0.3333, 0.0, 0.3459], ["H", 0.1667, 0.1667, 0.3459], ["H", 0.3333, 0.5, 0.3459], ["H", 0.5, 0.8333, 0.3459], ["H", 0.5, 0.3333, 0.3459], ["H", 0.6667, 0.6667, 0.3459], ["H", 0.8333, 0.0, 0.3459], ["H", 0.6667, 0.1667, 0.3459], ["H", 0.8333, 0.5, 0.3459], ["H", 0.0, 0.8333, 0.3459], ["H", 0.0, 0.3333, 0.3459], ["Si", 0.002, 0.4974, 0.0006], ["Si", 0.1653, 0.8323, 0.9993], ["Si", 0.0009, 0.0072, 0.9981], ["Si", 0.1693, 0.3333, 0.0015], ["Si", 0.3346, 0.6671, 0.9999], ["Si", 0.3355, 0.1701, 1.0], ["Si", 0.5021, 0.4998, 0.0002], ["Si", 0.668, 0.8351, 0.0002], ["Si", 0.4998, 0.9981, 0.0001], ["Si", 0.6669, 0.3323, 0.0001], ["Si", 0.8363, 0.6675, 0.9993], ["Si", 0.8304, 0.1647, 0.0008], ["C", 0.1668, 0.6661, 0.0137], ["C", 0.3332, 0.0004, 0.0127], ["C", 0.169, 0.1675, 0.014], ["C", 0.3358, 0.5009, 0.014], ["C", 0.5002, 0.8331, 0.0139], ["C", 0.5024, 0.3343, 0.0142], ["C", 0.6688, 0.6671, 0.0129], ["C", 0.8338, 0.0008, 0.0141], ["C", 0.6651, 0.1661, 0.0142], ["C", 0.8352, 0.4995, 0.0133], ["C", 0.0002, 0.8369, 0.0124], ["C", 0.0005, 0.3312, 0.014], ["Si", 0.1665, 0.6665, 0.0555], ["Si", 0.3331, 0.0, 0.0552], ["Si", 0.1669, 0.1664, 0.0557], ["Si", 0.334, 0.5002, 0.0557], ["Si", 0.4999, 0.8334, 0.0556], ["Si", 0.5004, 0.3334, 0.0558], ["Si", 0.6671, 0.6667, 0.0553], ["Si", 0.8336, 0.0001, 0.0556], ["Si", 0.666, 0.1663, 0.0558], ["Si", 0.8336, 0.4999, 0.0555], ["Si", 0.9997, 0.8343, 0.0549], ["Si", 1.0, 0.3327, 0.0559], ["C", 0.1667, 0.5, 0.0695], ["C", 0.3333, 0.8333, 0.0695], ["C", 0.1667, 1.0, 0.0695], ["C", 0.3333, 0.3333, 0.0695], ["C", 0.5, 0.6667, 0.0695], ["C", 0.5, 0.1667, 0.0695], ["C", 0.6667, 0.5, 0.0695], ["C", 0.8333, 0.8333, 0.0695], ["C", 0.6667, 1.0, 0.0695], ["C", 0.8333, 0.3333, 0.0695], ["C", 0.0, 0.6667, 0.0695], ["C", 0.0, 0.1667, 0.0695], ["Si", 0.1667, 0.5, 0.1114], ["Si", 0.3333, 0.8333, 0.1114], ["Si", 0.1667, 1.0, 0.1114], ["Si", 0.3333, 0.3333, 0.1114], ["Si", 0.5, 0.6667, 0.1114], ["Si", 0.5, 0.1667, 0.1114], ["Si", 0.6667, 0.5, 0.1114], ["Si", 0.8333, 0.8333, 0.1114], ["Si", 0.6667, 1.0, 0.1114], ["Si", 0.8333, 0.3333, 0.1114], ["Si", 0.0, 0.6667, 0.1114], ["Si", 0.0, 0.1667, 0.1114], ["C", 0.1667, 0.6667, 0.1254], ["C", 0.3333, 0.0, 0.1254], ["C", 0.1667, 0.1667, 0.1254], ["C", 0.3333, 0.5, 0.1254], ["C", 0.5, 0.8333, 0.1254], ["C", 0.5, 0.3333, 0.1254], ["C", 0.6667, 0.6667, 0.1254], ["C", 0.8333, 0.0, 0.1254], ["C", 0.6667, 0.1667, 0.1254], ["C", 0.8333, 0.5, 0.1254], ["C", 0.0, 0.8333, 0.1254], ["C", 0.0, 0.3333, 0.1254], ["Si", 0.1667, 0.6667, 0.1671], ["Si", 0.3333, 0.0, 0.1671], ["Si", 0.1667, 0.1667, 0.1671], ["Si", 0.3333, 0.5, 0.1671], ["Si", 0.5, 0.8333, 0.1671], ["Si", 0.5, 0.3333, 0.1671], ["Si", 0.6667, 0.6667, 0.1671], ["Si", 0.8333, 0.0, 0.1671], ["Si", 0.6667, 0.1667, 0.1671], ["Si", 0.8333, 0.5, 0.1671], ["Si", 0.0, 0.8333, 0.1671], ["Si", 0.0, 0.3333, 0.1671], ["C", 1.0, 0.5, 0.1809], ["C", 0.1667, 0.8333, 0.1809], ["C", 0.0, 0.0, 0.1809], ["C", 0.1667, 0.3333, 0.1809], ["C", 0.3333, 0.6667, 0.1809], ["C", 0.3333, 0.1667, 0.1809], ["C", 0.5, 0.5, 0.1809], ["C", 0.6667, 0.8333, 0.1809], ["C", 0.5, 1.0, 0.1809], ["C", 0.6667, 0.3333, 0.1809], ["C", 0.8333, 0.6667, 0.1809], ["C", 0.8333, 0.1667, 0.1809], ["Si", 1.0, 0.5, 0.2228], ["Si", 0.1667, 0.8333, 0.2228], ["Si", 0.0, 0.0, 0.2228], ["Si", 0.1667, 0.3333, 0.2228], ["Si", 0.3333, 0.6667, 0.2228], ["Si", 0.3333, 0.1667, 0.2228], ["Si", 0.5, 0.5, 0.2228], ["Si", 0.6667, 0.8333, 0.2228], ["Si", 0.5, 1.0, 0.2228], ["Si", 0.6667, 0.3333, 0.2228], ["Si", 0.8333, 0.6667, 0.2228], ["Si", 0.8333, 0.1667, 0.2228], ["C", 0.1667, 0.6667, 0.2368], ["C", 0.3333, 0.0, 0.2368], ["C", 0.1667, 0.1667, 0.2368], ["C", 0.3333, 0.5, 0.2368], ["C", 0.5, 0.8333, 0.2368], ["C", 0.5, 0.3333, 0.2368], ["C", 0.6667, 0.6667, 0.2368], ["C", 0.8333, 0.0, 0.2368], ["C", 0.6667, 0.1667, 0.2368], ["C", 0.8333, 0.5, 0.2368], ["C", 0.0, 0.8333, 0.2368], ["C", 0.0, 0.3333, 0.2368], ["H", 0.1667, 0.6667, 0.2605], ["H", 0.3333, 0.0, 0.2605], ["H", 0.1667, 0.1667, 0.2605], ["H", 0.3333, 0.5, 0.2605], ["H", 0.5, 0.8333, 0.2605], ["H", 0.5, 0.3333, 0.2605], ["H", 0.6667, 0.6667, 0.2605], ["H", 0.8333, 0.0, 0.2605], ["H", 0.6667, 0.1667, 0.2605], ["H", 0.8333, 0.5, 0.2605], ["H", 0.0, 0.8333, 0.2605], ["H", 0.0, 0.3333, 0.2605], ["Al", 0.3649, 0.6779, 0.9256], ["Zr", 0.0222, 0.179, 0.784], ["O", 0.668, 0.8444, 0.9644], ["Al", 0.5842, 0.1598, 0.6715], ["O", 0.2358, 0.9244, 0.7575], ["O", 0.0222, 0.8067, 0.9028], ["O", 0.662, 0.0643, 0.6908], ["O", 0.9897, 0.3027, 0.9236], ["Zr", 0.0986, 0.8186, 0.72], ["Zr", 0.1411, 0.7713, 0.7905], ["O", 0.1309, 0.9811, 0.6892], ["O", 0.3284, 0.7478, 0.7989], ["O", 0.8548, 0.9732, 0.8006], ["O", 0.0747, 0.2322, 0.692], ["O", 0.058, 0.5388, 0.7946], ["O", 0.0076, 0.6511, 0.6891], ["Al", 0.3701, 0.3895, 0.831], ["O", 0.8266, 0.1447, 0.6426], ["O", 0.5893, 0.9501, 0.7789], ["O", 0.5279, 0.6839, 0.6865], ["Al", 0.9025, 0.4907, 0.7717], ["O", 0.4486, 0.5598, 0.8465], ["O", 0.3091, 0.2244, 0.853], ["Zr", 0.0313, 0.6799, 0.9326], ["Zr", 0.6752, 0.9775, 0.933], ["O", 0.6007, 0.6824, 0.7963], ["O", 0.1761, 0.6249, 0.9184], ["O", 0.7615, 0.7819, 0.8485], ["O", 0.4948, 0.3727, 0.8072], ["O", 0.3172, 0.4941, 0.922], ["Al", 0.9039, 0.8696, 0.8222], ["O", 0.2748, 0.8472, 0.6924], ["Al", 0.6107, 0.5272, 0.7842], ["O", 0.3026, 0.1285, 0.6416], ["Zr", 0.813, 0.2148, 0.721], ["Al", 0.0621, 0.377, 0.6685], ["O", 0.6682, 0.3285, 0.963], ["O", 0.4281, 0.1448, 0.6894], ["O", 0.2678, 0.2049, 0.7355], ["O", 0.6634, 0.7877, 0.7379], ["O", 0.9662, 0.8779, 0.7374], ["Al", 0.2037, 0.3156, 0.7208], ["O", 0.8218, 0.3224, 0.7555], ["O", 0.0027, 0.482, 0.9635], ["O", 0.3555, 0.0662, 0.9011], ["O", 0.1791, 0.3382, 0.9645], ["Zr", 0.4969, 0.3204, 0.7176], ["O", 0.502, 0.9992, 0.9633], ["Al", 0.7323, 0.9864, 0.6655], ["O", 0.1342, 0.3621, 0.7524], ["Zr", 0.6762, 0.5195, 0.9322], ["O", 0.9175, 0.3588, 0.6903], ["O", 0.1818, 0.3656, 0.6422], ["O", 0.7988, 0.6438, 0.6434], ["O", 0.1561, 0.8204, 0.9634], ["Zr", 0.4814, 0.1406, 0.9348], ["O", 0.867, 0.0099, 0.9113], ["O", 0.8945, 0.218, 0.8063], ["Al", 0.3604, 0.5498, 0.6674], ["Zr", 0.8819, 0.8544, 0.8874], ["Al", 0.3206, 0.2042, 0.8917], ["O", 0.8172, 0.1658, 0.9645], ["O", 0.2238, 0.3736, 0.8084], ["Zr", 0.2376, 0.5322, 0.7831], ["O", 0.6753, 0.3189, 0.6448], ["O", 0.3271, 0.6708, 0.6423], ["O", 0.6775, 0.8292, 0.6423], ["O", 0.0039, 0.0365, 0.9629], ["O", 0.1933, 0.2077, 0.9158], ["O", 0.7395, 0.4659, 0.788], ["O", 0.4999, 0.0202, 0.6433], ["O", 0.8889, 0.0957, 0.7452], ["O", 0.9747, 0.7694, 0.8077], ["O", 0.5083, 0.8325, 0.9117], ["Al", 0.4585, 0.9367, 0.8111], ["O", 0.2979, 0.9573, 0.8197], ["Al", 0.8326, 0.3165, 0.9383], ["O", 0.5982, 0.1359, 0.8124], ["O", 0.0398, 0.9715, 0.8498], ["Al", 0.2115, 0.0558, 0.8314], ["Al", 0.8384, 0.9224, 0.7296], ["O", 0.6647, 0.5342, 0.6911], ["Al", 0.5606, 0.7823, 0.7684], ["O", 0.0159, 0.6534, 0.7523], ["Al", 0.2901, 0.1075, 0.764], ["Al", 0.1855, 0.6896, 0.6687], ["Al", 0.5834, 0.7281, 0.8353], ["Al", 0.5923, 0.2766, 0.7935], ["O", 0.3286, 0.6593, 0.9643], ["O", 0.5592, 0.4998, 0.7469], ["O", 0.8381, 0.655, 0.9627], ["Al", 0.6494, 0.652, 0.6632], ["O", 0.8379, 0.4783, 0.9202], ["O", 0.1809, 0.8265, 0.6421], ["O", 0.4012, 0.6349, 0.7518], ["O", 0.1801, 0.1062, 0.795], ["O", 0.3731, 0.4329, 0.7034], ["Zr", 0.8204, 0.4872, 0.6758], ["Al", 0.3381, 0.3538, 0.9409], ["Al", 0.0306, 0.0567, 0.6772], ["O", 0.2031, 0.5377, 0.6859], ["O", 0.349, 0.1912, 0.9635], ["Al", 0.0213, 0.1516, 0.9327], ["O", 0.0091, 0.5002, 0.6433], ["O", 0.7181, 0.6799, 0.9067], ["Al", 0.1417, 0.4579, 0.9387], ["O", 0.5025, 0.4876, 0.9634], ["O", 0.5863, 0.8989, 0.8328], ["O", 0.4895, 0.5229, 0.6423], ["O", 0.4845, 0.2103, 0.7607], ["O", 0.8459, 0.9602, 0.6908], ["Al", 0.2808, 0.993, 0.6683], ["O", 0.9938, 0.0151, 0.6409], ["Al", 0.5147, 0.612, 0.7229], ["O", 0.4756, 0.3396, 0.915], ["O", 0.6747, 0.1687, 0.9191], ["O", 0.6784, 0.3088, 0.7039], ["Al", 0.7261, 0.0509, 0.8075]]}, "definitions": "The barrier for holes is the channel's valence edge less the insulator's, and that for electrons is the insulator's conduction edge less the channel's. By our own rule, the glass's valence edge passes over one filled level for every 20 anions, which in oxides usually puts it 0.2 to 0.7 eV under the highest, and with nitrogen can put it further. Its conduction edge passes over up to as many empty levels that are spread over fewer than ten atoms.", "run_times": ["r²SCAN and HSE06 on the channel's crystal (8 atoms): 8 s on 16 vCPUs (Intel Xeon).", "melt, quench and vibrations of the glass with PET-MAD, 6 runs (114 atoms): 2,028 to 2,134 s each on 4 vCPUs (AMD EPYC).", "r²SCAN relaxation of the glass in the DFT code, 6 runs (114 atoms): 77 to 222 s each on 16 vCPUs (AMD EPYC, Intel Xeon).", "levels of the glass in the DFT code, once with HSE06 and twice with dielectric-dependent PBE0, 6 runs (114 atoms): 200 to 488 s each on 16 vCPUs (AMD EPYC, Intel Xeon).", "melt and quench of the insulator on the channel with PET-MAD, 10 runs (286 atoms): 795 to 2,167 s each on 16 vCPUs (AMD EPYC, Intel Xeon).", "r²SCAN relaxation of the stack in the DFT code, 10 runs (382 atoms): 193 to 562 s each on 16 vCPUs (AMD EPYC, Intel Xeon)."]}